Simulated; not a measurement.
{"material": "amorphous SiO₂/largely crystalline HfO₂ with an oxide layer of 50% La and 50% Mg", "family": "dipole layers between amorphous silica and largely crystalline hafnia", "design": {"dopant": "La", "codopant": "Mg", "share": 50}, "added_cations_1e14_per_cm2": {"La": 3.63, "Mg": 3.63}, "method": "Learned potentials made this structure. NEP89 quenched the two films, and PET-MAD relaxed them, and then, with every mass set to 25 u, melted the middle of the stack at 5000 K, held it at 3200 K for 4.5 ps, cooled it to 1400 K in 9 ps and then to 100 K, and relaxed it. r²SCAN at 500 eV (PAW, Γ point, dipole correction) then relaxed it for up to 12 steps, towards 0.12 eV/Å. Atoms tagged 0 stayed where the potentials put them, and those tagged 2 moved as one body. The undoped stacks' and crystalline oxides' values were calculated beforehand in the DFT code, with the same PAW files. A threshold shift is the vacuum step of a blank, which is the same stack with a layer of HfO₂, less this stack's.", "check_against_measurements": "This method missed its check: for six elements, differences between mean shifts were 0.32 V off, where 0.25 was allowed and predicting no change gives 0.44. That supports a large change's direction, and not its size. The other quantities are unchecked.", "limits": "There is no silicon channel, gate metal or fixed charge, and the layer was put at the interface by hand. The potentials have no explicit long-range electrostatics. PET-MAD's energies favour large dipoles more than r²SCAN's do, so it probably exaggerates differences between layers. The slab's free faces can set its gap. The melt's height is fixed by an assumed volume for each oxide, which the added thickness mostly repeats.", "note": "This is one small glass. Its step scatters from glass to glass by 0.6 to 1.2 V, depending on the layer, so only the mean of many is a prediction. A state's shares are as the DFT code divides it among the atoms, and another division would give other shares.", "zero_of_the_shifts": "The blank only adds HfO₂ to HfO₂, which should shift nothing, yet its vacuum step lies 0.26 ± 0.05 V from that of the stack with no layer, for an unknown cause. So the zero of these shifts is unsure by about that much, and those from the blank were mostly more negative than the measured ones.", "threshold_shift_of_all_cells_V": {"mean": -0.512, "standard_error": 0.077, "cells": 128, "mean_from_the_stack_with_no_layer": -0.247}, "r2SCAN": {"vacuum_step_hafnia_less_silica_eV": -1.619, "slab_gap_eV": 3.819, "highest_filled_state_shares": {"O": 0.95, "Si": 0.0, "Hf": 0.01, "La": 0.03, "Mg": 0.01}, "lowest_empty_state_shares": {"O": 0.4, "Si": 0.0, "Hf": 0.6, "La": 0.0, "Mg": 0.0}, "threshold_shift_V": -0.767, "largest_force_left_eV_per_angstrom": 0.115, "dopants": {"La": {"effective_coordination_number": 4.98, "oxygen_bond_angstrom": 2.401, "share_of_its_oxygens_on_Si": 0.47, "share_of_its_oxygens_on_Hf": 0.47}, "Mg": {"effective_coordination_number": 4.18, "oxygen_bond_angstrom": 2.012, "share_of_its_oxygens_on_Si": 0.5, "share_of_its_oxygens_on_Hf": 0.56}}, "Si_O_Si_bridges": 42, "oxygens_on_one_Si": 12, "O_O_bonds": 0}, "structure_from_the_learned_potentials": {"cell_angstrom": [10.5, 10.5, 29.0], "elements": "O Si Si Si O O O Si O O O Si Si O Si O Si Si Si O Si O O Si O O O Si Si O O O O O Si O O Si O O Si O O O O Si O O Si O O O O Si O Si O O O Si Si O O Si O O O O O O O O Hf O O Hf O O O O Hf O O Hf Hf O Hf O O O Hf O Hf O O O O O Hf O Hf O O O Hf O O Hf O O Hf Hf O O Hf O O O O Hf Hf O O O O Hf O Hf O O Hf O O O Hf O O O Hf O Hf O O Hf La O O O O Mg Mg La O Mg La La O O O O Mg O", "tags": "111000111110010001101110010110011100010110000011001010110000011100100001212122111212211222111112212121112212111121222211221111222212112222221121111111111111111111", "positions_angstrom": [[6.12, 2.605, 15.406], [5.506, 3.434, 11.071], [6.634, 7.1, 9.238], [1.159, 3.825, 6.072], [6.919, 7.622, 6.088], [6.469, 1.469, 6.309], [10.276, 3.868, 9.826], [10.347, 3.832, 11.425], [7.304, 0.097, 15.013], [6.449, 2.313, 10.374], [4.008, 9.236, 11.426], [8.874, 3.632, 6.397], [10.361, 4.846, 8.573], [8.804, 6.116, 14.73], [3.841, 4.795, 5.876], [1.033, 4.197, 7.659], [7.846, 0.888, 6.986], [7.141, 0.871, 10.093], [3.3, 10.262, 10.322], [4.77, 3.497, 5.477], [7.851, 5.607, 11.398], [10.434, 0.814, 10.506], [10.174, 0.201, 13.173], [8.081, 8.376, 6.972], [1.217, 0.791, 8.309], [8.123, 0.585, 11.358], [1.856, 8.238, 7.49], [8.986, 7.21, 13.56], [0.692, 10.342, 9.508], [8.982, 2.022, 6.691], [10.392, 9.069, 8.941], [4.694, 3.156, 12.419], [6.201, 9.243, 12.839], [9.3, 5.021, 11.83], [2.26, 1.358, 7.206], [3.602, 4.779, 7.475], [3.718, 9.927, 8.699], [6.912, 9.194, 14.303], [2.317, 4.683, 5.283], [6.605, 4.573, 11.681], [3.655, 0.07, 16.577], [7.567, 8.204, 8.531], [1.594, 2.268, 6.057], [10.159, 4.002, 5.446], [4.715, 6.122, 5.554], [6.066, 3.047, 6.36], [5.905, 7.672, 10.568], [6.03, 10.227, 10.304], [0.318, 7.854, 7.965], [0.245, 6.421, 8.739], [1.806, 9.597, 10.416], [8.157, 9.908, 6.43], [7.537, 0.166, 18.139], [4.162, 3.597, 8.417], [6.239, 8.089, 15.255], [5.611, 9.068, 11.352], [7.372, 3.883, 5.836], [3.384, 2.216, 8.018], [7.768, 0.681, 8.572], [3.17, 9.232, 7.323], [5.41, 7.195, 6.564], [4.385, 3.965, 9.982], [7.661, 5.976, 9.834], [9.611, 0.97, 11.884], [5.585, 6.609, 8.079], [2.811, 0.039, 6.43], [3.215, 1.228, 10.936], [9.612, 7.793, 6.844], [8.996, 4.578, 7.72], [4.389, 8.449, 6.632], [5.712, 3.369, 7.932], [8.477, 8.675, 14.12], [4.221, 0.01, 23.288], [4.646, 6.594, 18.452], [5.693, 0.011, 21.903], [2.491, 0.01, 19.569], [2.928, 8.767, 23.66], [8.213, 7.009, 21.709], [0.301, 9.272, 15.884], [6.998, 9.106, 20.104], [2.78, 3.487, 16.094], [8.217, 3.51, 21.71], [9.23, 1.544, 16.309], [4.221, 3.51, 23.291], [6.805, 5.263, 22.194], [1.699, 8.672, 20.071], [0.854, 5.38, 18.15], [5.688, 7.011, 21.901], [0.122, 1.76, 23.711], [0.122, 8.761, 23.713], [7.249, 1.503, 16.558], [9.537, 8.616, 19.356], [8.198, 3.363, 19.621], [4.086, 1.392, 19.481], [2.122, 5.263, 19.876], [2.968, 0.011, 21.702], [5.369, 8.759, 23.716], [2.067, 7.12, 17.928], [9.473, 3.51, 23.291], [4.228, 9.148, 19.694], [1.555, 5.264, 22.189], [1.679, 1.782, 20.149], [1.25, 4.932, 16.246], [1.52, 3.284, 18.049], [1.558, 1.762, 22.188], [0.437, 7.013, 21.898], [7.35, 6.764, 18.012], [6.808, 1.76, 22.196], [7.184, 3.307, 17.9], [9.614, 4.926, 19.311], [5.721, 0.032, 19.273], [8.617, 6.796, 19.42], [5.693, 3.511, 21.904], [6.99, 5.158, 20.012], [1.557, 8.763, 22.186], [0.442, 0.012, 21.897], [0.12, 5.262, 23.713], [5.366, 5.262, 23.717], [9.468, 1.91, 19.369], [2.995, 3.223, 19.51], [9.471, 7.011, 23.29], [8.219, 0.004, 21.71], [4.196, 3.927, 18.051], [2.554, 7.254, 14.284], [6.121, 5.563, 16.196], [8.809, 10.456, 19.658], [2.966, 3.513, 21.706], [9.476, 0.008, 23.29], [8.179, 5.263, 23.664], [8.182, 1.763, 23.665], [0.613, 8.684, 17.743], [2.926, 5.266, 23.66], [5.175, 0.143, 17.243], [6.911, 1.642, 20.143], [6.806, 8.761, 22.194], [2.961, 7.02, 21.704], [0.44, 3.513, 21.898], [2.929, 1.763, 23.659], [4.218, 7.012, 23.289], [5.37, 1.76, 23.716], [3.266, 7.329, 19.62], [3.016, 1.534, 16.508], [8.179, 8.76, 23.667], [5.941, 5.083, 18.085], [1.224, 5.431, 13.978], [1.342, 4.078, 11.93], [2.201, 3.056, 14.282], [10.028, 6.868, 17.746], [7.831, 6.88, 12.401], [0.129, 1.79, 17.772], [9.408, 10.469, 15.014], [4.097, 7.267, 16.004], [3.808, 4.974, 15.203], [2.783, 2.659, 12.336], [5.863, 4.335, 14.249], [1.684, 9.177, 13.726], [9.668, 2.566, 12.155], [2.685, 9.721, 17.645], [3.561, 9.669, 15.235], [0.434, 0.026, 18.604], [7.617, 6.843, 16.101], [0.028, 7.397, 13.144]]}, "structure_after_r2SCAN": {"cell_angstrom": [10.5, 10.5, 29.0], "elements": "O Si Si Si O O O Si O O O Si Si O Si O Si Si Si O Si O O Si O O O Si Si O O O O O Si O O Si O O Si O O O O Si O O Si O O O O Si O Si O O O Si Si O O Si O O O O O O O O Hf O O Hf O O O O Hf O O Hf Hf O Hf O O O Hf O Hf O O O O O Hf O Hf O O O Hf O O Hf O O Hf Hf O O Hf O O O O Hf Hf O O O O Hf O Hf O O Hf O O O Hf O O O Hf O Hf O O Hf La O O O O Mg Mg La O Mg La La O O O O Mg O", "tags": "111000111110010001101110010110011100010110000011001010110000011100100001212122111212211222111112212121112212111121222211221111222212112222221121111111111111111111", "positions_angstrom": [[6.062, 2.378, 15.294], [5.488, 3.373, 11.02], [6.645, 7.078, 9.217], [1.159, 3.825, 6.072], [6.919, 7.622, 6.088], [6.469, 1.469, 6.309], [10.242, 3.809, 9.775], [10.297, 3.733, 11.368], [7.328, -0.04, 14.889], [6.404, 2.237, 10.334], [3.98, 9.182, 11.391], [8.874, 3.632, 6.397], [10.361, 4.846, 8.573], [8.967, 6.037, 14.585], [3.841, 4.795, 5.876], [1.033, 4.197, 7.659], [7.846, 0.888, 6.986], [7.114, 0.805, 10.07], [3.297, 10.236, 10.301], [4.77, 3.497, 5.477], [7.842, 5.539, 11.33], [10.4, 0.845, 10.456], [10.21, 0.123, 13.067], [8.081, 8.376, 6.972], [1.217, 0.791, 8.309], [8.093, 0.495, 11.329], [1.856, 8.238, 7.49], [9.038, 7.14, 13.409], [0.676, 10.352, 9.498], [8.982, 2.022, 6.691], [10.392, 9.069, 8.941], [4.682, 3.079, 12.363], [6.193, 9.153, 12.767], [9.289, 4.956, 11.768], [2.26, 1.358, 7.206], [3.602, 4.779, 7.475], [3.718, 9.927, 8.699], [6.941, 9.061, 14.2], [2.317, 4.683, 5.283], [6.602, 4.501, 11.598], [3.66, -0.13, 16.38], [7.567, 8.204, 8.531], [1.594, 2.268, 6.057], [10.159, 4.002, 5.446], [4.715, 6.122, 5.554], [6.066, 3.047, 6.36], [5.876, 7.598, 10.542], [6.005, 10.154, 10.246], [0.318, 7.854, 7.965], [0.245, 6.421, 8.739], [1.784, 9.617, 10.428], [8.157, 9.908, 6.43], [7.557, -0.076, 17.922], [4.162, 3.597, 8.417], [6.299, 7.929, 15.135], [5.585, 9.001, 11.298], [7.372, 3.883, 5.836], [3.384, 2.216, 8.018], [7.768, 0.681, 8.572], [3.17, 9.232, 7.323], [5.41, 7.195, 6.564], [4.37, 3.97, 9.974], [7.667, 5.936, 9.775], [9.574, 0.919, 11.838], [5.585, 6.609, 8.079], [2.811, 0.039, 6.43], [3.25, 1.205, 10.885], [9.612, 7.793, 6.844], [8.996, 4.578, 7.72], [4.389, 8.449, 6.632], [5.712, 3.369, 7.932], [8.514, 8.58, 13.989], [4.251, -0.227, 23.074], [4.654, 6.366, 18.238], [5.723, -0.226, 21.689], [2.516, -0.22, 19.353], [2.958, 8.531, 23.446], [8.243, 6.772, 21.495], [0.321, 9.068, 15.704], [7.036, 8.872, 19.898], [2.794, 3.301, 15.924], [8.246, 3.273, 21.496], [9.26, 1.392, 16.149], [4.251, 3.274, 23.077], [6.835, 5.026, 21.98], [1.724, 8.442, 19.854], [0.869, 5.162, 17.984], [5.718, 6.775, 21.687], [0.152, 1.523, 23.497], [0.151, 8.525, 23.499], [7.283, 1.337, 16.418], [9.568, 8.409, 19.153], [8.242, 3.148, 19.42], [4.116, 1.154, 19.28], [2.149, 5.045, 19.693], [2.998, -0.225, 21.488], [5.399, 8.522, 23.502], [2.085, 6.888, 17.726], [9.503, 3.273, 23.077], [4.252, 8.907, 19.476], [1.584, 5.028, 21.975], [1.707, 1.548, 19.94], [1.257, 4.727, 16.085], [1.559, 3.087, 17.874], [1.588, 1.526, 21.974], [0.467, 6.777, 21.684], [7.366, 6.58, 17.853], [6.838, 1.524, 21.982], [7.235, 3.126, 17.7], [9.633, 4.708, 19.133], [5.735, -0.214, 19.065], [8.644, 6.602, 19.234], [5.723, 3.275, 21.69], [7.0, 4.925, 19.814], [1.587, 8.526, 21.972], [0.472, -0.225, 21.683], [0.149, 5.025, 23.499], [5.396, 5.025, 23.503], [9.5, 1.692, 19.167], [3.028, 2.985, 19.316], [9.501, 6.774, 23.076], [8.249, -0.232, 21.496], [4.255, 3.704, 17.897], [2.537, 7.079, 14.124], [6.194, 5.396, 16.022], [8.827, 10.245, 19.444], [2.996, 3.276, 21.492], [9.506, -0.228, 23.076], [8.209, 5.026, 23.45], [8.212, 1.526, 23.451], [0.639, 8.459, 17.544], [2.956, 5.03, 23.446], [5.171, -0.065, 17.056], [6.951, 1.406, 19.926], [6.836, 8.524, 21.98], [2.991, 6.784, 21.49], [0.47, 3.276, 21.684], [2.959, 1.527, 23.445], [4.248, 6.776, 23.075], [5.399, 1.524, 23.502], [3.28, 7.091, 19.41], [2.984, 1.322, 16.365], [8.209, 8.524, 23.453], [5.979, 4.88, 17.901], [1.129, 5.312, 13.87], [1.294, 3.943, 11.862], [2.165, 2.876, 14.153], [10.043, 6.647, 17.561], [7.816, 6.806, 12.328], [0.181, 1.579, 17.583], [9.452, 10.313, 14.888], [4.119, 7.073, 15.821], [3.844, 4.784, 15.078], [2.77, 2.577, 12.26], [5.926, 4.129, 14.13], [1.733, 9.03, 13.495], [9.549, 2.516, 12.126], [2.717, 9.46, 17.425], [3.594, 9.513, 15.011], [0.475, -0.191, 18.393], [7.698, 6.679, 15.951], [0.043, 7.339, 12.89]]}, "run_times": ["melt and quench of 2 cells with the learned potential PET-MAD, 64 runs (162 atoms): 2,331 to 4,431 s each on 4 vCPUs (AMD EPYC, Intel Xeon).", "r²SCAN relaxation, 128 runs (162 atoms): 132 to 919 s each on 16 vCPUs (AMD EPYC, Intel Xeon).", "HSE06 single point, 4 runs (162 atoms): 407 to 680 s each on 16 vCPUs (AMD EPYC, Intel Xeon)."]}